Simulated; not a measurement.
{"formula": "Pt3O4", "space_group": "Pm-3n", "property": "relaxed structure and formation energy", "method": {"name": "r²SCAN", "program": "our DFT code", "known_error": "On oxides and halides in our tests, it missed measured formation enthalpies by 0.07 eV per atom and volumes by 1% on average. Its competing phases and elements may have used one too. Put on one zero, their energies agreed within 0.13 meV per atom in nine of ten, but about one magnetic run in fifty ended in another state."}, "notes": ["A learned potential took the relaxation's first steps, and DFT finished it. No distortion of lower symmetry was looked for, except any that an order of spins or orbitals brings, so the crystal may be unstable against one.", "The values with spin–orbit coupling rest on a further run, with no atom moved. All the others leave it out. In our tests on six compounds, our DFT code and VASP differed by 0.01 eV per atom on average in the coupling's effect on the formation energy.", "The hull is built from a list of measured and predicted phases of these elements, in the same method. Most of those were relaxed by a learned potential and then loosely by DFT, which in a few left the potential's cell as it was.", "In our tests the cohesive energies of 22 transition metals missed by 0.4 eV per atom on average, and a compound carries its elements' errors in proportion.", "The states at the Fermi level are averaged over about 0.1 eV.", "The formation energy is relative to fcc Pt and O₂ molecules."], "structure": {"cell": {"a": 5.594}, "sites": [["Pt", "6c", 0.25, 0, 0.5], ["O", "8e", 0.25, 0.25, 0.25]], "relaxed_in": "r²SCAN", "before_relaxation": {"source": "a measured one from the Crystallography Open Database", "space_group": "Pm-3n", "cell": {"a": 5.585}, "sites": [["Pt", "6c", 0.25, 0, 0.5], ["O", "8e", 0.25, 0.25, 0.25]]}}, "values": {"formation_energy_eV_per_atom": -0.575, "energy_above_hull_meV_per_atom": 0, "cohesive_energy_eV_per_atom": 4.63, "band_gap_eV": 0.0, "states_at_fermi_level_per_eV_per_atom": 0.61, "unenhanced_sommerfeld_coefficient_mJ_per_K2_per_mol_of_atoms": 1.43, "density_g_per_cm3": 12.32, "volume_Å3_per_atom": 12.51, "magnetic_order": "none", "formation_energy_with_spin_orbit_eV_per_atom": -0.592, "band_gap_with_spin_orbit_eV": 0.0, "states_at_fermi_level_with_spin_orbit_per_eV_per_atom": 0.67, "dimensions_of_bonding": 3, "is_polar": false, "nearest_neighbours_Å": {"Pt–O": 1.98}, "neighbours": {"Pt": "4 O at 1.98 Å and 2 Pt at 2.80 Å [PtO₄ square]", "O": "3 Pt at 1.98 Å"}, "lowest_mixture_of_other_formulas": [{"formula": "PtO2", "space_group": "Pnnm", "share_of_atoms": 0.857, "formation_energy_eV_per_atom": -0.625, "structure_is_from": "the Materials Project"}, {"formula": "Pt", "share_of_atoms": 0.143}], "energy_above_that_mixture_meV_per_atom": -40}, "measured": ["Measured at an unlisted temperature: a = 5.585 Å (Muller and Roy, Journal of the Less-Common Metals, 1968; COD 1008965). The relaxed volume is 0.5% larger.", "Measured on Pt3O4 (cubic): density 12.3 g/cm³.", "Measured on Pt3O4 (cubic): formation enthalpy -163 kJ/mol.", "Measured on Pt3O4 (phase not stated): formation enthalpy -39 kcal/mol (298 K)."], "notes_on_the_results": {"notes": ["Through its 4 O, Pt shares corners with 8 Pt (Pt–O–Pt 120°).", "Learned potentials relaxed some other structures of this formula and put them higher, and DFT didn't calculate them. The nearest is in space group Im-3m, and is estimated to lie about 1210 meV per atom higher.", "The relaxed crystal is itself among the listed phases, one from the Materials Project, and the Materials Project or the COD lists a sample in its space group.", "No lower state came from starting with parallel or opposed spins."]}, "run_times": {"relaxation_and_ground_state": ["The learned potential PET-MAD, first guess at the structure, which DFT may not use (14 atoms): 10 s on 4 vCPUs (AMD EPYC).", "Our DFT code, r²SCAN single point, 10 runs: from 6 s (14 atoms, 108 k-points, light settings) to 31 s (28 atoms, 54 k-points, spin-polarised, light settings) on 4 vCPUs (AMD EPYC), summing to 2.0 min.", "Our DFT code, r²SCAN single point, 2 runs (28 atoms, spin-polarised, light settings): 7 s (4×4×4 k-mesh) and 10 s (54 k-points) on 16 vCPUs (AMD EPYC).", "Our DFT code, r²SCAN relaxation (14 atoms, 256 k-points, 5 steps): 10 s on 4 vCPUs (AMD EPYC).", "Our DFT code, r²SCAN single point with band energies, 2 runs (14 atoms, 256 k-points, bands at 68 k-points): 11 to 13 s each on 4 vCPUs (AMD EPYC).", "Our DFT code, r²SCAN single point with density of states (14 atoms, 108 k-points, 864-point k-mesh for the density of states): 9 s on 4 vCPUs (AMD EPYC).", "Our DFT code, r²SCAN+SOC single point with density of states (14 atoms, 108 k-points, 864-point k-mesh for the density of states): 11 s on 16 vCPUs (AMD EPYC).", "Together these used 19 vCPU-minutes."]}}